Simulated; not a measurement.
{"formula": "Y2TaPt4Si3", "space_group": "P-4m2", "property": "relaxed structure and formation energy", "method": {"name": "r²SCAN", "program": "dft", "known_error": "On alloys and other crystals with few anions or none in our tests, it missed measured formation enthalpies by 0.05 eV per atom and volumes by 1.5% on average. Its competing phases and elements may have used any of our builds. Put on one zero, their energies agreed within 0.13 meV per atom in nine of ten, but about one magnetic run in fifty ended in another state."}, "notes": ["A learned potential took the relaxation's first steps, and DFT finished it. No distortion of lower symmetry was looked for, except any that an order of spins or orbitals brings, so the crystal may be unstable against one.", "The values with spin–orbit coupling rest on a further run, with no atom moved. All the others leave it out.", "The hull is built from a list of measured and predicted phases of these elements, in the same method. Most of those were relaxed by a learned potential and then loosely by DFT, which in a few left the potential's cell as it was.", "In our tests the cohesive energies of 22 transition metals missed by 0.4 eV per atom on average, and a compound carries its elements' errors in proportion.", "The states at the Fermi level are averaged over about 0.1 eV.", "A label such as Pt1 counts that element's sites, in the structure's order.", "Our list of phases has no other structure of this formula, so none was compared."], "structure": {"cell": {"a": 4.141, "c": 10.438}, "sites": [["Y", "2g", 0, 0.5, 0.2635], ["Ta", "1a", 0, 0, 0], ["Pt", "1c", 0.5, 0.5, 0.5], ["Pt", "1d", 0, 0, 0.5], ["Pt", "2g", 0, 0.5, 0.8588], ["Si", "1b", 0.5, 0.5, 0], ["Si", "2g", 0, 0.5, 0.6332]], "relaxed_in": "r²SCAN", "before_relaxation": {"source": "a calculated one from the Alexandria database", "space_group": "P-4m2", "cell": {"a": 4.157, "c": 10.514}, "sites": [["Y", "2g", 0, 0.5, 0.2637], ["Ta", "1a", 0, 0, 0], ["Pt", "1c", 0.5, 0.5, 0.5], ["Pt", "1d", 0, 0, 0.5], ["Pt", "2g", 0, 0.5, 0.858], ["Si", "1b", 0.5, 0.5, 0], ["Si", "2g", 0, 0.5, 0.6333]]}}, "values": {"formation_energy_eV_per_atom": -1.08, "energy_above_hull_meV_per_atom": 61, "cohesive_energy_eV_per_atom": 6.37, "band_gap_eV": 0.0, "states_at_fermi_level_per_eV_per_atom": 0.49, "unenhanced_sommerfeld_coefficient_mJ_per_K2_per_mol_of_atoms": 1.16, "density_g_per_cm3": 11.35, "volume_Å3_per_atom": 17.9, "magnetic_order": "none", "formation_energy_with_spin_orbit_eV_per_atom": -1.076, "band_gap_with_spin_orbit_eV": 0.0, "states_at_fermi_level_with_spin_orbit_per_eV_per_atom": 0.52, "dimensions_of_bonding": 3, "is_polar": false, "nearest_neighbours_Å": {"Pt–Si": 2.35, "Ta–Pt": 2.54, "Y–Si": 3.12}, "neighbours": {"Y": "6 Si (4 at 3.12 and 2 at 3.44 Å), 8 Pt (4 at 3.19 and 4 at 3.22 Å) and 2 Ta at 3.44 Å [1 more Si at 3.86 Å]", "Ta": "4 Pt at 2.54 Å, 4 Si at 2.93 Å and 4 Y at 3.44 Å [distorted cuboctahedron]", "Pt1 and Pt2": "4 Si at 2.49 Å, 4 Pt at 2.93 Å and 4 Y at 3.22 Å", "Pt3": "3 Si (1 at 2.35 and 2 at 2.54 Å), 2 Ta at 2.54 Å and 4 Y at 3.19 Å", "Si1": "4 Pt at 2.54 Å, 4 Ta at 2.93 Å and 4 Y at 3.44 Å [distorted cuboctahedron]", "Si2": "5 Pt (1 at 2.35 and 4 at 2.49 Å) and 4 Y at 3.12 Å"}, "lowest_mixture_of_other_formulas": [{"formula": "Y2Pt3Si2", "space_group": "Pbam", "share_of_atoms": 0.487, "formation_energy_eV_per_atom": -1.297, "structure_is_by_analogy": true}, {"formula": "YPt2Si2", "space_group": "P4/nmm", "share_of_atoms": 0.304, "formation_energy_eV_per_atom": -1.167, "structure_is_from": "the Materials Project"}, {"formula": "TaPt2", "space_group": "Cmcm", "share_of_atoms": 0.104, "formation_energy_eV_per_atom": -0.817, "structure_is_from": "the Materials Project"}, {"formula": "Ta5Si3", "space_group": "I4/mcm", "share_of_atoms": 0.104, "formation_energy_eV_per_atom": -0.669, "structure_is_from": "the Materials Project"}], "energy_above_that_mixture_meV_per_atom": 61}, "notes_on_the_results": {"notes": ["The formation energy is relative to hcp Y (ferromagnetic in r²SCAN, unlike the real metal; the moments lower that metal by about 40 meV per Y atom), bcc Ta, fcc Pt and diamond Si.", "No lower state came from starting with parallel or opposed spins."]}, "run_times": {"relaxation_and_ground_state": ["The learned potential PET-MAD, first guess at the structure, which DFT may not use (10 atoms): 12 s on 4 vCPUs (AMD EPYC).", "r²SCAN single point, 9 runs (10 atoms): from 11 s (196 k-points, light settings) to 38 s (196 k-points, spin-polarised, light settings) on 4 vCPUs (Intel Xeon), summing to 4.0 min.", "r²SCAN single point, 3 runs (20 atoms, spin-polarised, light settings): from 34 s (108 k-points) to 47 s (128 k-points) on 16 vCPUs (Intel Xeon), summing to 2.1 min.", "r²SCAN relaxation (10 atoms, 256 k-points, 5 steps): 18 s on 16 vCPUs (Intel Xeon).", "r²SCAN single point with band energies (10 atoms, 256 k-points, bands at 126 k-points): 17 s on 16 vCPUs (Intel Xeon).", "r²SCAN single point with density of states (10 atoms, 147 k-points, 1,176-point k-mesh for the density of states): 34 s on 4 vCPUs (Intel Xeon).", "r²SCAN+SOC single point with density of states (10 atoms, 147 k-points, 1,176-point k-mesh for the density of states): 54 s on 16 vCPUs (AMD EPYC).", "Together these used 76 vCPU-minutes."]}}